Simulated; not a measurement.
{"formula": "Mg2Si", "space_group": "Fm-3m", "property": "the bulk modulus, at the volume where the RPA's energy is least", "method": {"name": "the RPA on the bulk modulus, starting from the crystal as relaxed in r²SCAN", "program": "VASP 6.6.1; our DFT code", "by_quantity": ["bulk modulus: RPA"], "in_general": "Exact exchange plus correlation in the random-phase approximation (RPA), on r²SCAN's orbitals, at five volumes, without vibrations. The ground state's own method gives the curve's shape. Against measurements listed by Goldzak et al. (2022) and Levämäki et al. (2014), it missed on average by 2% for seven simple insulators, 4% for ten nonmagnetic transition metals and 7% for five soft metals. r²SCAN missed by 3, 8 and 6%. VASP gives the exchange and correlation energies, or our DFT code for a soft metal, and in a check the other repeats them. Our own scripts choose the cells, combine and extrapolate the runs, and fit the curve.", "caveats": ["The error is judged from the energies' scatter and their changes with the settings, and from the error of the volume, on which a modulus depends steeply. It leaves out the RPA's own error."]}, "notes": ["VASP calculated the energy by the RPA, with exact exchange, on r²SCAN's orbitals, at 19.20, 20.69, 22.30, 24.04 and 25.91 Å³ per atom.", "The error is judged from the energies' scatter and their changes with the settings, and from the error of the volume, on which a modulus depends steeply. It leaves out the RPA's own error. The calculations went as far as 125 k-points."], "values": {"bulk_modulus_by_the_RPA_in_GPa": 57}, "structure": {"cell": {"a": 6.338}, "sites": [["Mg", "8c", 0.25, 0.25, 0.25], ["Si", "4a", 0, 0, 0]], "relaxed_in": "r²SCAN", "starting_structure": "a measured one from the Crystallography Open Database"}, "notes_on_the_results": {"notes": ["Bulk modulus by the RPA: 57 ± 5 GPa, at zero pressure and without vibrations. That is at 21.06 Å³ per atom, where its energy is least.", "From the same cells r²SCAN gives 58 GPa, at its own 21.22 Å³ per atom. The two methods' own moduli differ by no more than the error, so this doesn't settle which is the larger.", "At those volumes the RPA's energy lies 32, 0, 10, 57 and 139 meV per atom above the lowest of them, and r²SCAN's figures are 39, 0, 7, 53 and 132.", "r²SCAN's curve is scaled and tilted to fit the RPA's energies, which scatter about it by 0.9 meV per atom. The symmetry is kept, so nothing here tests whether the crystal is stable."], "on_the_method": {"uncertainty_of_the_calculation": {"bulk modulus": "4.1 GPa"}}}, "run_times": {"this_calculation": ["Our DFT code, r²SCAN relaxation in a fixed cell, 7 runs (3 atoms, 9×9×9 k-mesh, 1 step): 1 to 12 s each on 4 vCPUs, summing to 23 s."]}}